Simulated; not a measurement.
{"formula": "Mn5Te8", "space_group": "P-3m1", "property": "magnetocrystalline anisotropy and orbital moments", "method": {"name": "r²SCAN with spin–orbit coupling, in the projected form, by second variation, summed by tetrahedra, without the spins' canting", "program": "dft", "known_error": "On 20 ferromagnetic metals in our tests, given their measured structures and orders, it had the measured easy direction for 16 and the anisotropy constant within a factor of two for 10, but another order can reverse its sign. r²SCAN has no unique form for spins that can tilt. On 60 random magnets with small cells, in the DFT code but with smearing, older PAW data and coarser k-meshes, the spin–orbit part in its multicollinear form, which we trust less, differed from the projected form's by a median of 21%, and had the other sign for 6."}, "notes": ["The anisotropy field is 2K/M, the magnetic hardness is √(K/μ₀M²), and the bound on the energy product is for a coercivity as large as that field.", "The anisotropy is for 0 K, and includes the dipolar energy. We haven't tested the orbital moments against measurements.", "An element's sites are numbered as they come in the structure.", "The remaining notes are on the crystal's structure and ground state.", "r²SCAN+rVV10 can give a metal moments that are too large, or that the real one lacks, and can choose the wrong order.", "r²SCAN's large moments on Mn made several metals' volumes over 5% too large in our tests."], "caution": "The crystal's structure or ground state is in some doubt; see the notes after the results.", "structure": {"cell": {"a": 8.007, "c": 6.098}, "sites": [["Mn", "1a", 0, 0, 0], ["Mn", "1b", 0, 0, 0.5], ["Mn", "3e", 0.5, 0, 0], ["Te", "2d", "1/3", "2/3", 0.2393], ["Te", "6i", 0.1685, 0.8315, 0.7451]], "relaxed_in": "r²SCAN+rVV10", "starting_structure": "a calculated one, made by putting other elements into a structure from the Materials Project or the Crystallography Open Database and relaxing it with the learned potential PET-OMat"}, "values": {"anisotropy_constant_MJ_per_m3": 3.33, "anisotropy_energy_meV_per_magnetic_atom": 1.4, "easy_axis": "c", "direction_is_clear_of_the_k_point_error": true, "anisotropy_field_T": 13, "magnetic_hardness_parameter": 3.12, "bound_on_the_energy_product_kJ_per_m3": 86, "spin_magnetisation_T": 0.66, "orbital_moments_μB": {"spins along c": {"Mn1": 0.049, "Mn2": 0.04, "Mn3": 0.048, "Te1": 0.049, "Te2": 0.047}, "spins along a": {"Mn1": 0.059, "Mn2": 0.056, "Mn3": 0.049, "Te1": 0.042, "Te2": 0.049}}}, "ground_state": {"method": "r²SCAN+rVV10", "program": "dft", "energy_above_hull_meV_per_atom": 16, "magnetic_order": "ferromagnetic"}, "notes_on_the_results": {"notes": ["Spin–orbit coupling is added to the collinear state by second variation. In r²SCAN the spin moments within atomic spheres are Mn1 4.00, Mn2 4.06, Mn3 3.98, Te1 −0.18, Te2 −0.14 μB.", "The easy axis is c. Spins at right angles to it, along a, cost 1.41 meV per magnetic atom more, so K = 3.33 MJ/m³, to within about 0.11 from the k-points and how they are summed.", "In meV per magnetic atom, the energy along a less that along c is made of +1.40 from spin–orbit coupling in second variation with smearing, +0.00 from removing the smearing and +0.00 from the dipolar fields between the atoms (without a sample's shape). Half the change in each element's spin–orbit energy is Mn −0.01, Te +0.91. That splits what two elements cause together equally between them, and would add up to the first part if second order were exact. Here the shares add up to +0.90, which is far from it, so they are at best a rough guide to which element causes the anisotropy.", "Orbital moments are means over a site's atoms, projected on orthogonalised (Löwdin) atomic orbitals, in second variation, and positive where parallel to the atom's spin.", "The dipolar part is summed over the spin density of the run without spin–orbit coupling. It leaves out each atom's field on itself, taking an atom to be all the points that lie nearest to it.", "In its projected form, r²SCAN sees the spin density only along the direction that is being tested, so a tilt of the spins away from that direction has no exchange field. Symmetry lets the spins cant when they lie along some of these directions. The projected form leaves out the energy of that canting, which can exceed the whole anisotropy, and reverse its sign.", "The finest k-mesh has 4,050 points. The directions' energies are summed on it by tetrahedra, which have no smearing but converge more slowly with the k-mesh. The density, the spin and orbital moments and the elements' shares have a Gaussian smearing of 0.1 eV. The PAW data and the cutoff, of 528 eV, are the defaults of the DFT code.", "The remaining notes are on the crystal's structure and ground state.", "Another structure of this formula, one built by analogy with a form of V₅Te₈, in space group C2/m, lies 6 meV per atom below the crystal.", "The Mn ions lie on a symmetry axis and, by a rough count from the net moment, may have their d level partly filled, and no run started from a Jahn–Teller distortion that alternates from ion to ion. So r²SCAN+rVV10 could have missed a gap that needs such a distortion, or an order of the orbitals or charges."]}, "run_times": {"this_property": ["r²SCAN single point (13 atoms, 150 k-points, spin-polarised): 49 s on 8 vCPUs (Intel Xeon).", "NumPy and SciPy, dipolar sum over the spin density: 16 s on 8 vCPUs (Intel Xeon).", "r²SCAN single point with force-theorem magnetic anisotropy, continued from the converged state, 2 runs (13 atoms, 150 k-points, spin-polarised): 6.8 min (1,200-point k-mesh for the non-self-consistent bands) and 13 min (4,050-point k-mesh for the non-self-consistent bands) on 8 vCPUs (Intel Xeon).", "Together these used 2.8 vCPU-hours."]}}